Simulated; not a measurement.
{"formula": "Sr2RhPd3Ga4", "space_group": "P-4m2", "property": "plasma frequency and Fermi velocity", "method": {"name": "r²SCAN", "program": "The DFT code and BoltzTraP2 26.3.1", "known_error": "In our tests on 28 metals, its plasma frequencies missed the measured ones by 13% in the median and were mostly too high, most of all in the magnets Fe and FeSn, at 1.7 and 2.6 times the measured."}, "notes": ["BoltzTraP2 interpolated the bands from 115 irreducible k-points. The sums over the Fermi surface are at 300 K, without spin–orbit coupling. The plasma frequency is Drude's, unscreened. All electrons are taken to have one mean free path λ, which isn't calculated. Correlations that make electrons heavier are left out."], "structure": {"cell": {"a": 4.334, "c": 10.424}, "sites": [["Sr", "2g", 0, 0.5, 0.2459], ["Rh", "1a", 0, 0, 0], ["Pd", "1b", 0.5, 0.5, 0], ["Pd", "2g", 0, 0.5, 0.6313], ["Ga", "1c", 0.5, 0.5, 0.5], ["Ga", "1d", 0, 0, 0.5], ["Ga", "2g", 0, 0.5, 0.8785]], "relaxed_in": "r²SCAN", "starting_structure": "a calculated one from the Alexandria database"}, "values": {"plasma_frequency_eV": 4.16, "rms_fermi_velocity_1e5_m_per_s": 5.63, "resistivity_times_mean_free_path_1e-16_ohm_m2": 17.3, "lowest_plasma_frequency_eV": 3.65, "highest_plasma_frequency_eV": 4.39, "resistivity_times_mean_free_path_along_best_axis_1e-16_ohm_m2": 14.8, "resistivity_times_mean_free_path_along_worst_axis_1e-16_ohm_m2": 25.9}, "ground_state": {"method": "r²SCAN", "program": "dft", "energy_above_hull_meV_per_atom": 17, "magnetic_order": "none"}, "notes_on_the_results": {"notes": ["The plasma frequency is 4.39 eV in the ab plane and 3.65 along c, with a root mean square of 4.16. On their own k-mesh, these sums have 0.41 states per eV and atom at the Fermi level.", "The resistivity times λ is 14.8 × 10⁻¹⁶ Ω m² in the ab plane and 25.9 along c, with a harmonic mean of 17.3."]}, "run_times": {"this_property": ["r²SCAN single point with band energies (10 atoms, 256 k-points, bands at 50 k-points): 46 s on 4 vCPUs (AMD EPYC).", "r²SCAN single point with band energies, 2 runs (10 atoms, 256 k-points): 17 s (bands at 115 k-points) and 36 s (bands at 320 k-points) on 16 vCPUs (AMD EPYC).", "BoltzTraP2, band interpolation and Boltzmann transport, 2 runs (10 atoms, 9 bands): 6 s (50 irreducible k-points) and 6 s (115 irreducible k-points) on 4 vCPUs (AMD EPYC).", "Together these used 18 vCPU-minutes."]}}